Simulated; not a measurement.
{"material": "amorphous Ti₅₀Hf₃₃Al₁₇ oxide", "nominal_atomic_percent": {"Al": 5.83, "Hf": 11.32, "O": 65.69, "Ti": 17.15}, "how_its_cells_were_made": "The learned potential PET-MAD-S 1.6 cooled 6 melts of about 100 atoms (starting temperature 3800 to 4400 K) at 84 to 97 K/ps, with its pressure corrected to DFT's, to 45% of their starting temperature, and then to 300 K in a few ps. VASP, in r²SCAN+rVV10 without spin, then relaxed each glass's atoms and volume at 0 K. Springs kept the hot anions from pairing. So fast a quench leaves more disorder than a real glass has, and the composition may really crystallise or unmix.", "cell": "Number 1 of 6. One cell's values scatter about the glass's.", "atoms_in_the_cell": {"Al": 6, "Hf": 11, "O": 65, "Ti": 17}, "structure": {"method": "A learned potential's quench, last relaxed in r²SCAN+rVV10 by our DFT code.", "cubic_cell_side_angstrom": 10.333, "positions_angstrom": {"Al": [[0.89, 4.74, 5.22], [1.86, 4.16, 7.99], [7.93, 0.12, 4.67], [5.46, 1.59, 6.4], [1.53, 0.9, 1.22], [8.23, 2.34, 2.43]], "Hf": [[3.85, 8.85, 0.99], [9.57, 2.41, 5.91], [4.51, 6.28, 2.69], [9.6, 5.24, 2.26], [6.2, 0.76, 0.12], [7.25, 7.81, 2.28], [4.93, 10.23, 3.69], [4.04, 8.88, 7.94], [1.9, 5.9, 0.05], [1.34, 10.32, 3.99], [9.65, 7.9, 4.86]], "O": [[5.51, 7.6, 1.33], [9.09, 7.04, 3.08], [10.28, 6.29, 0.58], [5.6, 3.95, 4.46], [1.52, 5.97, 8.31], [1.39, 8.27, 4.29], [3.03, 6.88, 1.41], [3.32, 4.5, 9.52], [6.0, 5.55, 6.67], [8.3, 8.49, 0.59], [2.28, 3.84, 4.69], [2.53, 10.02, 2.24], [6.55, 2.59, 1.73], [6.99, 9.45, 3.36], [9.16, 2.73, 7.94], [0.05, 4.08, 3.85], [8.53, 1.78, 4.06], [6.26, 2.73, 7.4], [2.75, 7.76, 6.73], [0.49, 9.63, 0.72], [3.98, 2.41, 5.88], [6.2, 0.77, 5.05], [4.92, 2.18, 9.9], [7.81, 8.9, 5.74], [6.37, 4.89, 9.2], [1.29, 4.8, 1.81], [3.66, 6.14, 4.62], [0.84, 3.97, 9.57], [3.39, 4.73, 7.02], [0.46, 6.33, 5.67], [4.51, 0.45, 7.31], [8.97, 5.71, 8.39], [0.95, 1.66, 2.82], [7.54, 8.0, 8.11], [4.23, 8.33, 3.38], [5.47, 4.8, 1.48], [10.0, 8.41, 6.81], [7.88, 5.91, 0.95], [9.68, 9.79, 4.15], [2.49, 0.55, 10.05], [4.22, 1.79, 3.27], [2.59, 8.18, 9.66], [8.16, 3.9, 5.98], [4.96, 9.58, 9.69], [0.04, 1.56, 0.22], [2.42, 2.4, 8.06], [2.21, 9.99, 7.69], [3.59, 4.32, 2.78], [0.64, 3.88, 6.68], [5.18, 8.33, 6.25], [8.58, 0.73, 6.39], [8.14, 6.49, 5.56], [7.66, 2.99, 9.69], [7.65, 0.1, 9.15], [10.25, 7.83, 9.09], [2.52, 2.54, 1.19], [10.01, 10.24, 8.64], [5.21, 10.32, 1.68], [3.18, 10.1, 5.01], [8.12, 0.82, 1.33], [9.03, 3.53, 1.26], [7.91, 4.34, 3.26], [6.36, 6.49, 3.62], [1.09, 1.3, 5.63], [4.7, 7.0, 8.64]], "Ti": [[7.52, 3.83, 7.88], [0.03, 6.66, 7.54], [9.12, 10.21, 0.14], [4.82, 5.36, 8.25], [1.32, 9.52, 9.28], [6.76, 7.47, 6.55], [9.68, 2.97, 9.76], [5.1, 3.23, 2.77], [8.59, 9.59, 7.56], [1.86, 3.4, 2.82], [3.19, 2.45, 9.83], [2.72, 1.15, 6.66], [3.92, 4.31, 5.35], [7.22, 5.05, 4.75], [6.96, 4.31, 0.59], [8.85, 6.97, 9.87], [3.08, 7.93, 5.05]]}}, "density": {"method": "The volume that VASP's r²SCAN+rVV10 gave after the learned potential's quench.", "known_error": "It was 4% from the measured density (root mean square) in 45 oxide glasses and dense films.", "g_per_cm3": 5.99}, "thermal_conductivity": {"method": "Calculated by the harmonic theory of Allen and Feldman, in r²SCAN+rVV10 without spin, by our plane-wave PAW DFT code. That relaxed the cell's atoms again at its volume, to 0.003 eV/Å, and found its force constants by perturbation theory, at 500 eV and Γ. They were interpolated to 4×4×4 wavevectors, with the long-ranged forces of the Born charges. A mode's diffusivity sums its couplings to the others by the heat flux, and we gave that sum's delta function a Gaussian's standard deviation of 1.3 meV, which is four spacings of the lower half of the modes. The modes have Bose–Einstein statistics, and the structure is frozen at every temperature. Anharmonicity, the long free paths of sound waves, any electrons' heat and a film's interfaces are left out.", "known_error": "It usually reads low, and it failed its check on films. For about 55 bulk oxide glasses at room temperature, it gave a median 0.8 of the measured value, and 0.65 to 1.1 for eight in ten. About a quarter of those were measured as diffusivities, which we multiplied by our own heat capacities. For 19 oxide and nitride films the median was 0.8 too, but that range was 0.5 to 1.6, and it predicted the changes between one laboratory's films no better than assuming none. In–Zn and In–Ga–Zn oxides read 0.45 to 0.75, and no oxide of Hf or Zr could be checked. Other temperatures are nearly unchecked, and the cold values can be much lower still, as Si₃N₄'s was at 100 K.", "at_300_k_w_per_m_k": 1.1, "along_x_y_and_z_at_300_k_w_per_m_k": [1.12, 1.05, 1.12], "by_temperature_w_per_m_k": {"100 K": 0.444, "150 K": 0.68, "200 K": 0.864, "250 K": 0.998, "300 K": 1.1, "400 K": 1.22, "500 K": 1.29, "600 K": 1.33}}, "dielectric_response": {"method": "Perturbation theory in r²SCAN+rVV10 by our DFT code, on a shifted 2×2×2 mesh, with the ions' part from the harmonic modes at Γ. One soft mode can dominate that part in a cell.", "known_error": "These weren't themselves checked against measurements. In 356 oxide cells both constants were a median 2% above those of a method in VASP, whose static constant erred by about 25% against measured oxides. That one was 1.6 to 1.8 times too high for five of nine films with much La or Zr, and only 0.4 to 0.6 of the four highest measured constants, those of Nb₂O₅, SrTa₂O₆, LaLuO₃ and a bismuth borate.", "electronic_dielectric_constant": 4.84, "static_dielectric_constant": 25.0, "mean_born_charges_e": {"Al": 3.18, "Hf": 5.27, "O": -2.46, "Ti": 4.86}}, "run_times": ["r²SCAN+rVV10 relaxation, perturbation theory with a field and Allen–Feldman sums in our DFT code (99 atoms): 554 s on 16 vCPUs (AMD EPYC)."]}